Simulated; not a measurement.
{"material": "amorphous Zr₀.₈Hf₀.₂O₂ on SiGe", "family": "amorphous insulators on silicon, germanium and other cubic channels", "design": {"channel": "SiGe", "host": "Zr", "guest": "Hf", "share": 0.2, "nitrogen": 0}, "what": "one cell of amorphous Zr₀.₈Hf₀.₂O₂", "formula": "Hf7Zr28O70", "method": "Quenched from the melt with the learned potential PET-MAD, which also gave the vibrations, and relaxed with its cell in r²SCAN (our DFT code). The gap with vibrations is from one snapshot, so its difference from the gap at rest is noisy. A gap is at Γ. It passes over one filled level for every 20 anions, and up to as many empty ones that are spread over fewer than ten atoms. The optical permittivity is from r²SCAN in VASP.", "check_against_measurements": {"summary": "This method failed its check, against internal photoemission from one group on 12 channels and photoemission from seven groups on silicon. Between channels, a change in the insulator's conduction edge over the channel's valence edge was 0.68 eV off (root mean square), where 0.5 was allowed and predicting no change gives 0.70. A change of insulator was 0.69 eV off for electrons, against 0.64, and 0.87 for holes, against 0.92. Without silica, both were about twice as far off as predicting no change. Against internal photoemission, the conduction edges of insulators other than silica lay 0.5 eV too low on silicon, on average, and 0.5 eV too high on germanium. Barriers for holes were 0.7 eV too high on average, and Al₂O₃'s and HfO₂'s on silicon 0.9 to 2.3 eV too high. Nine of the alloy channels weren't compared, SiGe among them. The channel's gap, which the barrier for electrons subtracts, is unchecked, as are the density, the permittivity and the bonds.", "properties": {}}, "caveats": ["By our own rule, a cell is partly crystallised if its cations' strongest Bragg peak is over half a perfect crystal's. Glassy ones have 0.15 to 0.4 of it, and some lie between.", "The hybrid's gaps of these glasses can miss those of real films by about 2 eV either way. Silica's is 9.9 eV against a measured 8.9 (Afanas'ev and Stesmans, 2000)."], "quench_ps": 13.8, "partly_crystallised": false, "density_g_cm3": 5.872, "optical_permittivity_zz": 4.353, "gap_ev": {"r2scan": 4.401, "hse06": 5.493, "dielectric_dependent_pbe0": 6.066, "dielectric_dependent_pbe0_with_vibrations": 5.682}, "cations": {"Hf": {"anions_around": 6.0, "median_bond_angstrom": 2.088}, "Zr": {"anions_around": 6.25, "median_bond_angstrom": 2.119}}, "largest_force_left_ev_angstrom": 0.047, "structure_from_learned_potential": {"lattice_angstrom": [[11.176, 0.0, 0.0], [0.0, 11.176, 0.0], [0.0, 0.0, 11.176]], "sites_fractional": [["O", 0.6067, 0.2891, 0.6903], ["Zr", 0.4534, 0.8566, 0.9987], ["Zr", 0.6961, 0.1109, 0.7175], ["O", 0.6498, 0.6613, 0.6984], ["Hf", 0.1415, 0.2933, 0.0031], ["O", 0.121, 0.5664, 0.1986], ["O", 0.0634, 0.9779, 0.8114], ["Hf", 0.4389, 0.9787, 0.684], ["O", 0.4015, 0.6798, 0.9595], ["O", 0.0318, 0.4386, 0.9768], ["Zr", 0.8393, 0.0409, 0.4253], ["O", 0.8373, 0.3232, 0.1588], ["O", 0.7995, 0.804, 0.1774], ["Zr", 0.0198, 0.1576, 0.2279], ["O", 0.3204, 0.6093, 0.6892], ["O", 0.7221, 0.3825, 0.4493], ["O", 0.7408, 0.145, 0.0265], ["O", 0.8959, 0.0141, 0.2436], ["O", 0.6165, 0.9264, 0.6522], ["Zr", 0.9355, 0.3767, 0.7863], ["O", 0.5836, 0.7993, 0.8801], ["O", 0.8289, 0.4399, 0.6482], ["Zr", 0.7235, 0.2783, 0.3122], ["O", 0.9933, 0.5505, 0.7767], ["O", 0.7856, 0.9863, 0.8204], ["O", 0.8286, 0.5267, 0.2882], ["O", 0.4496, 0.1184, 0.2191], ["Zr", 0.8633, 0.4942, 0.4718], ["O", 0.1058, 0.7758, 0.6131], ["O", 0.2824, 0.3114, 0.8803], ["O", 0.3635, 0.8586, 0.8087], ["Zr", 0.9848, 0.855, 0.1672], ["Zr", 0.4929, 0.5398, 0.0293], ["Zr", 0.7489, 0.8099, 0.8001], ["O", 0.5491, 0.6733, 0.161], ["O", 0.1471, 0.1714, 0.5676], ["O", 0.316, 0.6949, 0.3688], ["O", 0.7905, 0.6537, 0.4863], ["Zr", 0.1783, 0.0253, 0.4672], ["O", 0.322, 0.3224, 0.6008], ["Zr", 0.4625, 0.769, 0.2888], ["O", 0.5391, 0.2499, 0.3839], ["O", 0.0926, 0.3199, 0.1764], ["O", 0.5298, 0.2963, 0.973], ["O", 0.8631, 0.7224, 0.8938], ["O", 0.6868, 0.0868, 0.2996], ["Zr", 0.0116, 0.6416, 0.942], ["Hf", 0.7019, 0.3231, 0.0257], ["O", 0.8331, 0.8131, 0.6449], ["O", 0.1199, 0.9921, 0.2084], ["Zr", 0.4201, 0.3046, 0.2167], ["Zr", 0.9376, 0.0728, 0.8932], ["O", 0.5482, 0.6592, 0.4147], ["O", 0.5847, 0.9194, 0.1023], ["Zr", 0.7443, 0.6346, 0.1702], ["Zr", 0.9743, 0.4581, 0.1839], ["O", 0.786, 0.8715, 0.4307], ["Zr", 0.7421, 0.9962, 0.1279], ["O", 0.2675, 0.9486, 0.6065], ["O", 0.029, 0.7657, 0.3326], ["Zr", 0.1328, 0.5889, 0.6659], ["Zr", 0.4082, 0.1762, 0.9197], ["O", 0.0754, 0.7772, 0.0439], ["O", 0.8475, 0.1988, 0.7787], ["O", 0.1503, 0.7018, 0.8253], ["Zr", 0.9417, 0.7821, 0.5093], ["Zr", 0.6516, 0.7778, 0.5281], ["O", 0.5286, 0.5208, 0.8436], ["O", 0.0618, 0.2412, 0.836], ["Hf", 0.2084, 0.2474, 0.722], ["O", 0.3621, 0.0146, 0.9985], ["O", 0.3296, 0.3522, 0.3642], ["Zr", 0.6593, 0.4659, 0.7233], ["Hf", 0.5108, 0.0625, 0.3793], ["O", 0.9013, 0.5975, 0.088], ["Hf", 0.3998, 0.6094, 0.5195], ["Zr", 0.1403, 0.6212, 0.3584], ["Zr", 0.296, 0.0249, 0.1751], ["O", 0.4616, 0.7644, 0.6017], ["O", 0.2915, 0.2103, 0.0917], ["O", 0.0325, 0.1511, 0.0387], ["O", 0.0337, 0.4336, 0.3798], ["Zr", 0.4684, 0.6851, 0.7789], ["O", 0.5547, 0.8874, 0.3903], ["O", 0.0049, 0.9686, 0.478], ["Zr", 0.4919, 0.3035, 0.5496], ["O", 0.2299, 0.5271, 0.4969], ["O", 0.7328, 0.1167, 0.5441], ["O", 0.6724, 0.5145, 0.0521], ["O", 0.5345, 0.0798, 0.8115], ["Hf", 0.1812, 0.8633, 0.7528], ["O", 0.355, 0.85, 0.1596], ["O", 0.4652, 0.1074, 0.5514], ["O", 0.0985, 0.3919, 0.6489], ["O", 0.8937, 0.954, 0.0267], ["O", 0.8984, 0.2099, 0.3602], ["O", 0.3783, 0.4506, 0.1236], ["O", 0.3191, 0.1117, 0.7652], ["Zr", 0.1778, 0.3351, 0.4605], ["O", 0.6027, 0.3366, 0.1872], ["O", 0.0136, 0.6087, 0.5154], ["O", 0.7687, 0.4033, 0.8688], ["O", 0.5174, 0.4824, 0.5833], ["O", 0.3307, 0.9905, 0.3616], ["O", 0.1581, 0.1745, 0.3488]]}, "structure_after_r2scan": {"lattice_angstrom": [[10.836, -0.055, 0.115], [-0.055, 11.205, 0.144], [0.115, 0.144, 11.471]], "sites_fractional": [["O", 0.6102, 0.2852, 0.6933], ["Zr", 0.4513, 0.8555, 0.9947], ["Zr", 0.7002, 0.1045, 0.717], ["O", 0.6424, 0.657, 0.7025], ["Hf", 0.1504, 0.3042, 0.0024], ["O", 0.1328, 0.5706, 0.2124], ["O", 0.0639, 0.985, 0.8174], ["Hf", 0.4374, 0.9832, 0.6832], ["O", 0.392, 0.6818, 0.9634], ["O", 0.0585, 0.4595, 0.0069], ["Zr", 0.8366, 0.0469, 0.4208], ["O", 0.8469, 0.3196, 0.151], ["O", 0.7933, 0.8029, 0.1853], ["Zr", 0.0207, 0.1602, 0.2221], ["O", 0.3141, 0.6003, 0.6943], ["O", 0.7051, 0.3724, 0.4576], ["O", 0.7605, 0.1453, 0.0172], ["O", 0.8957, 0.0122, 0.2451], ["O", 0.6164, 0.9233, 0.6547], ["Zr", 0.9324, 0.3678, 0.7604], ["O", 0.5824, 0.7913, 0.8803], ["O", 0.8198, 0.4491, 0.6409], ["Zr", 0.7222, 0.2913, 0.306], ["O", 0.0033, 0.5313, 0.7939], ["O", 0.7927, 0.9802, 0.818], ["O", 0.8091, 0.4974, 0.2869], ["O", 0.4511, 0.1183, 0.2167], ["Zr", 0.8524, 0.4963, 0.4674], ["O", 0.0997, 0.7773, 0.6157], ["O", 0.2931, 0.3127, 0.8737], ["O", 0.3599, 0.8583, 0.8064], ["Zr", 0.9861, 0.8505, 0.1673], ["Zr", 0.4909, 0.546, 0.0312], ["Zr", 0.7517, 0.8051, 0.8009], ["O", 0.5451, 0.6679, 0.1667], ["O", 0.1492, 0.1748, 0.5718], ["O", 0.3134, 0.7005, 0.3801], ["O", 0.785, 0.6571, 0.468], ["Zr", 0.1784, 0.0326, 0.472], ["O", 0.3319, 0.3219, 0.5889], ["Zr", 0.4623, 0.7678, 0.2943], ["O", 0.5305, 0.2523, 0.3746], ["O", 0.1053, 0.3193, 0.1785], ["O", 0.5447, 0.2806, 0.9631], ["O", 0.8625, 0.7127, 0.8952], ["O", 0.6851, 0.0938, 0.298], ["Zr", 0.0177, 0.6396, 0.9497], ["Hf", 0.7112, 0.3239, 0.0223], ["O", 0.8279, 0.7942, 0.6433], ["O", 0.1195, 0.995, 0.1986], ["Zr", 0.4125, 0.3018, 0.2125], ["Zr", 0.9369, 0.0795, 0.902], ["O", 0.5465, 0.6578, 0.4182], ["O", 0.589, 0.9228, 0.087], ["Zr", 0.7416, 0.6295, 0.176], ["Zr", 0.9876, 0.4583, 0.1889], ["O", 0.7818, 0.8787, 0.4415], ["Zr", 0.7442, 0.9997, 0.1283], ["O", 0.2657, 0.951, 0.6091], ["O", 0.0261, 0.7656, 0.3343], ["Zr", 0.1241, 0.5922, 0.6688], ["Zr", 0.4115, 0.1734, 0.9154], ["O", 0.0811, 0.7771, 0.0454], ["O", 0.8517, 0.195, 0.7738], ["O", 0.1432, 0.7058, 0.8224], ["Zr", 0.9402, 0.7852, 0.506], ["Zr", 0.6481, 0.7771, 0.5327], ["O", 0.5187, 0.5207, 0.852], ["O", 0.0662, 0.2578, 0.8402], ["Hf", 0.2164, 0.2555, 0.7187], ["O", 0.3579, 0.0108, 0.9945], ["O", 0.3175, 0.3642, 0.3489], ["Zr", 0.6502, 0.4654, 0.7335], ["Hf", 0.5067, 0.0638, 0.3774], ["O", 0.9101, 0.6072, 0.1068], ["Hf", 0.3989, 0.605, 0.5263], ["Zr", 0.1395, 0.6221, 0.3669], ["Zr", 0.2998, 0.0217, 0.1695], ["O", 0.4564, 0.7584, 0.604], ["O", 0.2964, 0.2066, 0.0843], ["O", 0.0349, 0.1612, 0.0381], ["O", 0.0284, 0.4385, 0.3819], ["Zr", 0.4594, 0.6848, 0.7814], ["O", 0.5504, 0.8885, 0.3915], ["O", 0.0036, 0.9707, 0.4777], ["Zr", 0.5158, 0.3039, 0.5439], ["O", 0.2271, 0.5265, 0.503], ["O", 0.7385, 0.1183, 0.5469], ["O", 0.6776, 0.518, 0.0504], ["O", 0.5364, 0.072, 0.8109], ["Hf", 0.1739, 0.8674, 0.7517], ["O", 0.3615, 0.85, 0.1623], ["O", 0.4724, 0.1075, 0.5482], ["O", 0.0901, 0.3879, 0.6395], ["O", 0.897, 0.9521, 0.0308], ["O", 0.8946, 0.2158, 0.353], ["O", 0.3719, 0.439, 0.1055], ["O", 0.3196, 0.1154, 0.7619], ["Zr", 0.177, 0.3358, 0.4603], ["O", 0.6006, 0.3358, 0.1769], ["O", 0.0055, 0.608, 0.521], ["O", 0.7722, 0.4019, 0.8642], ["O", 0.5205, 0.481, 0.5906], ["O", 0.3255, 0.9937, 0.3605], ["O", 0.1506, 0.175, 0.3531]]}, "run_times": ["r²SCAN and HSE06 on the channel's crystal in our DFT code (8 atoms): 40 s on 16 vCPUs (AMD EPYC).", "melt, quench and vibrations of the glass with PET-MAD, 6 runs (105 atoms): 776 to 2,480 s each on 4 vCPUs (AMD EPYC, Intel Xeon).", "r²SCAN relaxation of the glass in our DFT code, 6 runs (105 atoms): 126 to 591 s each on 16 vCPUs (AMD EPYC, Intel Xeon).", "levels of the glass in our DFT code, once with HSE06 and twice with dielectric-dependent PBE0, 6 runs (105 atoms): 230 to 538 s each on 16 vCPUs (AMD EPYC, Intel Xeon).", "melt and quench of the insulator on the channel with PET-MAD, 10 runs (224 atoms): 1,192 to 1,478 s each on 16 vCPUs (AMD EPYC).", "r²SCAN relaxation of the stack in our DFT code, 10 runs (224 atoms): 234 to 833 s each on 16 vCPUs (AMD EPYC, Intel Xeon)."]}